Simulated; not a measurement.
{"fragment": "O", "formula": "O", "covered_by": "CO*, 12 in the cell, or 10.7 a nm²", "face": "Mo(110)", "about": "Part of a network of reactions for the thermal atomic layer deposition of Mo on itself. The slab was cut from the crystal at rev-vdW-DF2's lattice (a = 3.149 Å), and is 6.7 Å thick, with its lowest 50% of atoms held. In rev-vdW-DF2's tests of this slab with Cl, CO and an adatom, a finer k-mesh than the energies' moved an energy of adsorption by up to 0.03 eV (1.5%), a wider cell (where the site was the same) by 0.02 eV (0.8%), and more held layers by 0.02 eV (0.9%), where the percentages are of those energies' mean size. ", "method": "Plane-wave PAW DFT in our DFT code. rev-vdW-DF2 made the structures and vibrations, from starts that learned potentials proposed, and r²SCAN+rVV10, optB88-vdW and RPBE are single points on those structures. optB88-vdW is close kin to rev-vdW-DF2, so their agreement shows little. RPBE has no dispersion, so it binds large fragments too weakly, to the slab and to each other. A star marks what is adsorbed. Energies are electronic, with no zero-point energy unless they say so. PET-MAD ran with D3 dispersion. The slab is Mo64, with its lowest 32 atoms held, in a cell of 1.12 nm² by 22.5 Å, with a dipole correction. Its k-mesh is 2×2 shifted for structures and 3×3 for energies, which are extrapolated from a Gaussian smearing of 0.2 eV. Each energy had a search for lower electronic states. rev-vdW-DF2's also tested for a magnet, and the other methods have spin only where it found one. In a bond or a structure the slab's atoms are marked (s) and the layer's (l), and z is from the slab's highest atom under the layer alone. Atoms count as bonded within 1.22 times the sum of their covalent radii plus 0.1 Å, and hollows of different stacking aren't told apart. Wavenumbers are with the slab held still, so by the reduced mass the stretch of a bond to one of its atoms is too low, by up to about half where that atom is much the lighter. The layer is held still too, so the stretch of a heavy atom's bond to one of its light atoms can be several times too low. The layer's copies are spectators, and whatever the equation names is added to them. Every structure has that same count, which stay whole on the slab but are arranged anew, and its energy is taken against the layer alone, as its own search arranged it, which needn't be the lowest way. What is added can squeeze the spectators into the rest of a small cell, which can cost more than on a wide face at this coverage. Only a metal atom that is added, bare or in a complex, may bond to spectators, and not if one of its ligands is their like. Any other bond to one counts as another species, and so as another step. Whether such a layer would form, or last at a process's temperature, isn't tested here.", "the_layer_alone_in_rev-vdW-DF2": {"copies_by_their_bonds": {"C to 1 Mo": 8, "C to 3 Mo": 4}}, "known_errors": ["Against 9 binding energies of H, O and small molecules on Ru, Rh and Ir, derived from measurements, the mean absolute error was 0.33 eV (29% of the mean size) in rev-vdW-DF2, 0.49 (43%) in r²SCAN+rVV10, 0.33 (29%) in optB88-vdW and 0.29 (25%) in RPBE. In rev-vdW-DF2, all of them were too strong. RPBE's error is mostly that of NH₃ and two alkanes, which it binds too weakly or not at all. In rev-vdW-DF2, 7 differences between them of over 0.2 eV (0.61 on average) were 25% off, and 100% had the right sign. So rev-vdW-DF2 missed our pass mark (0.2 eV and 25%, with differences under 50% off and 85% right in sign). Trends between faces are barely tested. No measured case had a halogen, a precursor or a large ligand, or was on Mo or a compound.", "That check is of clean faces. Among spectators only two values were checked, water's binding among O on Ru and CO's barrier to burning among O on Rh (with 0.44 of a layer, against the measured 0.5), and the mean absolute error was 0.18 eV (20% of the mean size) in rev-vdW-DF2, 0.33 (37%) in r²SCAN+rVV10, 0.18 (21%) in optB88-vdW and 0.27 (30%) in RPBE. These are too few for a pass.", "A lower arrangement may exist. A fragment that is no step's reactant has seldom had such a start.", "Of 161 random states and tops on covered faces, a search twice as long from another seed found one lower by over 0.1 eV for 29 (18%), by 1.12 eV at most, and only a higher one for 25. It found one for 1 of the 2 that had none.", "In 14 random cases with no spin in the narrower cells, VASP's r²SCAN+rVV10 gave the saddles' heights over their two ends within 0.008 eV of this program's on average (1.0% of their mean size), and 0.04 eV at worst."], "search": "The learned potential PET-MAD relaxed 56 starts, and then 32 changes to the lowest. Some were set aside, as it bonded to a spectator (1 start). Another learned potential relaxed the lowest again. DFT relaxed 6 of the proposed structures.", "reaction": "H2O(g) → O* + H2(g)", "its_energy_eV": {"covered": {"rev-vdW-DF2": -1.04, "r²SCAN+rVV10": -1.15, "optB88-vdW": -1.03, "RPBE": -0.33, "range": "0.82 eV, 92% of their mean size (0.12 eV without RPBE)", "signs": "agree"}, "clean": {"rev-vdW-DF2": -1.82, "r²SCAN+rVV10": -1.92, "optB88-vdW": -1.91, "RPBE": -1.41}}, "rise_from_the_clean_face_eV": {"rev-vdW-DF2": 0.79, "r²SCAN+rVV10": 0.76, "optB88-vdW": 0.88, "RPBE": 1.08, "range": "0.32 eV, 36% of their mean size (0.12 eV without RPBE)", "signs": "agree"}, "in_rev-vdW-DF2": {"bonded": "O to 3 Mo", "bonded_on_the_clean_face": "O to 3 Mo", "bonds_to_the_slab_Å": {"O1–Mo(s)": [2.02, 2.02, 2.04]}, "bader_charge_e": -1.02, "work_function_eV": {"the_layer_alone": 6.63, "with_it": 6.62}, "wavenumbers_cm-1": "381 398 505", "to_the_nearest_spectators_Å": ["O1–C(l) 2.69", "O1–C(l) 2.91", "O1–C(l) 2.94"], "structure_Å": "O1 0.00 0.00 1.10; Mo(s) -0.32 -1.67 -0.03; Mo(s) -1.35 0.91 -0.10; Mo(s) 1.45 0.82 -0.05; C(l) 2.07 -1.50 1.96; C(l) -2.72 -0.79 1.78; C(l) -1.01 2.71 1.61"}, "run_times": ["a search for a fragment's layers with the learned potential PET-MAD (104 atoms): 2,762 s on 16 vCPUs (AMD EPYC).", "anneals by molecular dynamics, and relaxations with a learned potential, and not DFT (88 atoms): 91 s on one shared H100.", "relaxations with a learned potential, and not DFT, 2 runs (88 to 89 atoms): 1 to 2 s each on one shared H100.", "rev-vdW-DF2 relaxation of a slab in our DFT code, 10 runs (88 to 89 atoms): 81 to 193 s each on 16 vCPUs (AMD EPYC, Intel Xeon).", "rev-vdW-DF2 single point on a slab in our DFT code, with a search for lower electronic states, 3 runs (88 to 89 atoms): 35 to 360 s each on 16 vCPUs (AMD EPYC, Intel Xeon).", "a search for a fragment's poses with the learned potential PET-MAD (65 atoms): 39 s on 16 vCPUs (AMD EPYC).", "a search for a fragment's poses among spectators with the learned potential PET-MAD (89 atoms): 461 s on 16 vCPUs (Intel Xeon).", "r²SCAN+rVV10 single point on a slab in our DFT code, with a search for lower electronic states, 2 runs (88 to 89 atoms): 129 to 543 s each on 16 vCPUs (AMD EPYC, Intel Xeon).", "optB88-vdW single point on a slab in our DFT code, with a search for lower electronic states, 2 runs (88 to 89 atoms): 48 to 55 s each on 16 vCPUs (AMD EPYC).", "RPBE single point on a slab in our DFT code, with a search for lower electronic states, 2 runs (88 to 89 atoms): 42 to 57 s each on 16 vCPUs (AMD EPYC, Intel Xeon).", "rev-vdW-DF2 force constants of an adsorbate by finite differences in our DFT code (89 atoms): 258 s on 16 vCPUs (Intel Xeon)."]}